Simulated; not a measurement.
{"formula": "K2Hg(CN)4", "space_group": "Fd-3m", "property": "the elastic constants, and the bulk, shear and Young's moduli", "method": {"name": "small strains, starting from the crystal as relaxed in r²SCAN", "program": "VASP 6.6.1", "run_in": "r²SCAN", "as_run": ["VASP strained the relaxed crystal, in r²SCAN."], "in_general": "The cell is strained slightly along each independent direction, its atoms are relaxed, and the elastic constants are read from the stresses, in the ground state's own method and magnetic order. The moduli are Hill's means for a dense polycrystal at 0 K. They say how a perfect crystal gives at first, and nothing of when it yields or breaks. Our DFT code, VASP or ABINIT gives the forces and stresses, and our own scripts fit the constants to them. Outside our DFT code they also relax the atoms, and they correct VASP's stress for its cutoff."}, "notes": ["VASP strained the relaxed crystal, in r²SCAN."], "structure": {"origin_choice": 2, "cell": {"a": 12.824}, "sites": [["K", "16c", 0, 0, 0], ["Hg", "8b", 0.375, 0.375, 0.375], ["C", "32e", 0.2765, 0.2765, 0.2765], ["N", "32e", 0.2242, 0.2242, 0.2242]], "relaxed_in": "r²SCAN", "starting_structure": "a calculated one from the Materials Project"}, "values": {"bulk_modulus_in_GPa": 17, "shear_modulus_in_GPa": 3, "Young's_modulus_in_GPa": 8}, "notes_on_the_results": {"notes": ["Elastic constants in GPa (atoms relaxed under strains of about 1%): C₁₁ = 22.0, C₁₂ = 14.4, C₄₄ = 2.3.", "A polycrystal, by Hill's mean: bulk modulus 16.9 GPa, shear modulus 2.8 GPa, Young's modulus 8.0 GPa, Poisson's ratio 0.42."]}, "run_times": {"this_calculation": ["The learned potential PET-OMat, finite-difference Hessian to precondition DFT's relaxation, 3 runs (22 atoms): 8 to 15 s each on 4 vCPUs, summing to 35 s.", "VASP, r²SCAN relaxation in a fixed cell for the elastic constants, 3 runs (22 atoms, 4×4×4 k-mesh): from 5.8 min (2 steps) to 44 min (9 steps) on 16 vCPUs (AMD EPYC), summing to 84 min.", "Together these used 22 vCPU-hours."]}}